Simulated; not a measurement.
{"formula": "SrPtAsO6", "space_group": "P312", "property": "relaxed structure and formation energy", "method": {"name": "r²SCAN", "program": "our DFT code", "known_error": "On oxides and halides in our tests, it missed measured formation enthalpies by 0.07 eV per atom and volumes by 1% on average. Its competing phases and elements may have used any of our builds. Put on one zero, their energies agreed within 0.13 meV per atom in nine of ten, but about one magnetic run in fifty ended in another state."}, "notes": ["A learned potential took the relaxation's first steps, and DFT finished it. No distortion of lower symmetry was looked for, except any that an order of spins or orbitals brings, so the crystal may be unstable against one.", "The values with spin–orbit coupling rest on a further run, with no atom moved and the spins started along c. All the others leave it out. In our tests on six compounds, our DFT code and VASP differed by 0.01 eV per atom on average in the coupling's effect on the formation energy.", "The hull is built from a list of measured and predicted phases of these elements, in the same method. Most of those were relaxed by a learned potential and then loosely by DFT, which in a few left the potential's cell as it was.", "In our tests the cohesive energies of 22 transition metals missed by 0.4 eV per atom on average, and a compound carries its elements' errors in proportion.", "The states at the Fermi level are averaged over about 0.1 eV.", "Our list of phases has no other structure of this formula, so none was compared.", "Without a U, r²SCAN can turn an insulating oxide or halide with moments into a metal.", "r²SCAN can give a metal moments that are too large, or that the real one lacks, and can choose the wrong order."], "caution": "Some of these results are doubtful; see the notes after them.", "values": {"formation_energy_eV_per_atom": -1.542, "energy_above_hull_meV_per_atom": 61, "cohesive_energy_eV_per_atom": 4.59, "band_gap_eV": 0.0, "states_at_fermi_level_per_eV_per_atom": 0.35, "unenhanced_sommerfeld_coefficient_mJ_per_K2_per_mol_of_atoms": 0.82, "density_g_per_cm3": 6.27, "volume_Å3_per_atom": 13.36, "magnetic_order": "ferromagnetic", "kind_of_order_is_decided_in_this_method": false, "net_moment_μB_per_formula_unit": 1.0, "formation_energy_with_spin_orbit_eV_per_atom": -1.557, "band_gap_with_spin_orbit_eV": 0.0, "states_at_fermi_level_with_spin_orbit_per_eV_per_atom": 0.36, "dimensions_of_bonding": 3, "is_polar": false, "nearest_neighbours_Å": {"As–O": 1.84, "Pt–O": 1.98, "Sr–O": 2.52}, "neighbours": {"Sr": "6 O at 2.52 Å [SrO₆ octahedron, angles 81 to 101°]", "Pt": "6 O at 1.98 Å [PtO₆ octahedron, angles 77 to 95°]", "As": "6 O at 1.84 Å [AsO₆ octahedron, angles 84 to 95°]", "O": "1 As at 1.84 Å, 1 Pt at 1.98 Å (As–O–Pt 100°) and 1 Sr at 2.52 Å"}, "shortest_distances_of_other_pairs_Å": {"Sr–Pt": 3.98}, "lowest_mixture_of_other_formulas": [{"formula": "Sr3(AsO4)2", "space_group": "R-3m", "share_of_atoms": 0.361, "formation_energy_eV_per_atom": -2.519, "structure_is_from": "the Materials Project"}, {"formula": "PtO2", "space_group": "Pnnm", "share_of_atoms": 0.333, "formation_energy_eV_per_atom": -0.625, "structure_is_from": "the Materials Project"}, {"formula": "SrAs2O6", "space_group": "P6_3/mcm", "share_of_atoms": 0.25, "formation_energy_eV_per_atom": -1.934, "structure_is_from": "the Materials Project"}, {"formula": "O2", "space_group": "C2/m", "share_of_atoms": 0.056, "formation_energy_eV_per_atom": -0.028, "structure_is_from": "the Materials Project"}], "energy_above_that_mixture_meV_per_atom": 61}, "structure": {"cell": {"a": 5.062, "c": 5.417}, "sites": [["Sr", "1a", 0, 0, 0], ["Pt", "1d", "1/3", "2/3", 0.5], ["As", "1f", "2/3", "1/3", 0.5], ["O", "6l", 0.3835, 0.0199, 0.3067]], "relaxed_in": "r²SCAN", "before_relaxation": {"source": "a calculated one from the Alexandria database", "space_group": "P312", "cell": {"a": 5.144, "c": 5.445}, "sites": [["Sr", "1a", 0, 0, 0], ["Pt", "1d", "1/3", "2/3", 0.5], ["As", "1f", "2/3", "1/3", 0.5], ["O", "6l", 0.383, 0.019, 0.3045]]}}, "notes_on_the_results": {"notes": ["Through its 6 O, Sr shares corners with 6 Pt and 6 As. Through its 6 O, Pt shares edges with 3 As, and corners with 6 Sr. Through its 6 O, As shares edges with 3 Pt, and corners with 6 Sr.", "The formation energy is relative to fcc Sr (ferromagnetic in r²SCAN, unlike the real metal; the moments lower that metal by about 8 meV per Sr atom), fcc Pt, black As (not its usual form) and O₂ molecules.", "The magnetic order is undecided, since the lowest states are too close to rank with confidence.", "The Pt ions lie on a symmetry axis and, by a rough count from the net moment, may have their d level partly filled. Uniform strains that split it led to no clearly lower state, but no run started from a Jahn–Teller distortion that alternates from ion to ion. So r²SCAN could have missed a gap that needs such a distortion, or an order of the orbitals or charges."]}, "run_times": {"relaxation_and_ground_state": ["The learned potential PET-MAD, first guess at the structure, which DFT may not use (9 atoms): 12 s on 4 vCPUs (AMD EPYC).", "Our DFT code, r²SCAN single point, 8 runs (9 atoms): from 10 s (81 k-points, spin-polarised) to 24 s (6×6×6 k-mesh, spin-polarised, light settings) on 4 vCPUs (AMD EPYC), summing to 2.3 min.", "Our DFT code, r²SCAN single point, 8 runs (spin-polarised): from 9 s (18 atoms, 147 k-points, light settings) to 96 s (18 atoms, 720 k-points) on 16 vCPUs (AMD EPYC), summing to 4.2 min.", "Our DFT code, r²SCAN relaxation, 7 runs (spin-polarised): from 22 s (9 atoms, 448 k-points, 5 steps) to 2.9 min (36 atoms, 96 k-points, 10 steps) on 16 vCPUs (AMD EPYC), summing to 11 min.", "Our DFT code, r²SCAN single point with band energies, 3 runs (9 atoms, 1,440 k-points, spin-polarised): from 23 s (bands at 24 k-points) to 34 s (bands at 231 k-points) on 16 vCPUs (AMD EPYC), summing to 81 s.", "Our DFT code, r²SCAN single point with density of states (9 atoms, 6×6×6 k-mesh, 12×12×12 k-mesh for the density of states, spin-polarised): 23 s on 16 vCPUs (AMD EPYC).", "Our DFT code, r²SCAN+SOC single point with density of states (9 atoms, 6×6×6 k-mesh, 12×12×12 k-mesh for the density of states): 1.8 min on 16 vCPUs (AMD EPYC).", "Together these used 5.1 vCPU-hours."]}}